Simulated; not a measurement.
{"formula": "SrCu2GeS4", "space_group": "P3_221", "property": "point defect", "of": {"defect": "Cu on Ge's site"}, "method": {"name": "HSE06 supercell at one k-point, with the atoms held where r²SCAN left them after a search in PBEsol, and corrected for its size", "program": "VASP 6.6.1, with our DFT code for the band gap and the permittivities, and pydefect 0.10.1 for the correction", "known_error": "This sort of defect wasn't checked systematically, but donors' levels deeper than 0.1 eV were 0.3 eV from measured ones on average, and anion vacancies' 0.5 eV."}, "notes": ["Charges from +3 to −3 were calculated, in a supercell of 72 atoms whose images lie 10.6 Å apart. There, at one mean-value k-point, away from Γ, VASP relaxed 21 defect structures with PBEsol, and then, with r²SCAN, the best at each charge that the defect held. A relaxation stops, often at its first step in the second functional, once it is predicted to gain under 4 meV more in the first or 8 meV in the second, and that gain is counted. One that runs out of steps may have up to 50 meV left. The size correction (after Kumagai and Oba) uses a static permittivity of 10.7 to 11.0 by axis.", "Where Cu has a partly filled d or f shell, its levels are less sure, since its structures and spins come from semilocal functionals, and a hybrid too can misplace such a shell.", "Each charge's spin was chosen at a k-point that splits degenerate levels, and in PBEsol unless another came close there, so a higher one may be the true one. Only the nearest neighbours are listed, so longer bonds may be left out.", "The remaining notes are on the crystal's structure and ground state.", "r²SCAN puts Cu's and Ag's filled d levels too high, so such a compound's gap is typically 0.6 to 1.1 eV too narrow, and can close."], "caution": "Some of these results are doubtful; see the notes after them.", "values": {"host_band_gap_eV": 2.39, "stable_charges": [0, -1, -2, -3], "transition_levels": [{"charges": "0/-1", "above_valence_band_eV": 0.41, "below_conduction_band_eV": 1.98}, {"charges": "-1/-2", "above_valence_band_eV": 0.92, "below_conduction_band_eV": 1.47}, {"charges": "-2/-3", "above_valence_band_eV": 1.91, "below_conduction_band_eV": 0.48}]}, "structure": {"cell": {"a": 6.138, "c": 15.208}, "sites": [["Sr", "3a", 0.4454, 0, "2/3"], ["Cu", "6c", 0.0752, 0.4237, 0.5782], ["Ge", "3b", 0.2854, 0, "1/6"], ["S", "6c", 0.0371, 0.5277, 0.948], ["S", "6c", 0.1022, 0.7674, 0.5022]], "relaxed_in": "r²SCAN", "starting_structure": "a measured one from the Crystallography Open Database"}, "ground_state": {"method": "r²SCAN", "program": "our DFT code", "energy_above_hull_meV_per_atom": 0, "magnetic_order": "none"}, "notes_on_the_results": {"notes": ["VASP then ran HSE06 on six of the defect's structures and on the perfect cell, with the atoms held. Those are the states that were stable in r²SCAN or might become so, with any other spin that lay lowest in PBEsol but that neither of the two could hold, and the hybrid hasn't tested any other charge. The valence-band top is the perfect cell's highest level, moved by r²SCAN's step from its k-point to the true top, and the gap of 2.4 eV is HSE06's by our DFT code.", "As the Fermi level rises through the gap, the defect's charge goes from 0 to −1, then −2, then −3. (0/−1) lies 0.41 eV above the valence-band top and 1.98 eV below the conduction-band bottom. (−1/−2) lies 0.92 eV above the valence-band top and 1.47 eV below the conduction-band bottom. (−2/−3) lies 1.91 eV above the valence-band top and 0.48 eV below the conduction-band bottom. No positive state was found to be stable in the gap (though the crossing (+1/0) lies only 0.05 eV inside the valence band).", "Counting from the valence-band top, the study from r²SCAN's energies, in the same gap, has (+1/0) at 0.47 eV; (0/−1) at 0.91 eV; (−1/−2) at 1.31 eV; (−2/−3) at 2.06 eV. Not all of that study's levels are settled.", "At a charge of −3, it has 4 S at 2.28 Å, where Ge had 4 S at 2.23 Å. At a charge of −2, with one unpaired electron and 45% of the atoms' spin on one Cu, it has 4 S at 2.24 to 2.29 Å, where Ge had 4 S at 2.23 Å. At a charge of −1, with two unpaired electrons, it has 4 S at 2.26 Å, where Ge had 4 S at 2.23 Å. At a charge of 0, with one unpaired electron and 45% of the atoms' spin on one Cu and two S, it has 4 S at 2.25 Å, where Ge had 4 S at 2.23 Å.", "In r²SCAN another spin lay about as low at a charge of 0 and −1. The hybrid may not have been run with that spin, so such a charge may be more stable than it seems here.", "The remaining notes are on the crystal's structure and ground state.", "The crystal's relaxation began in space group P3_2 with 24 atoms in the primitive cell, and ended within 0.03 Å of the higher symmetry of space group P3_221.", "An estimate puts this formula's other structure higher. It rests on a stored DFT result in ABINIT's r²SCAN, shifted by a fit to the scale of our DFT code's r²SCAN. Only the shift depends on a structure that a learned potential relaxed."]}, "run_times": {"this_property": ["Our DFT code, r²SCAN single point, 2 runs (24 atoms): 23 s (72 k-points) and 28 s (32 k-points) on 4 vCPUs.", "Our DFT code, HSE06 single point with band energies (24 atoms, 32 k-points, bands at 4 k-points): 4.4 min on 16 vCPUs (AMD EPYC).", "Our DFT code, r²SCAN single point with band energies (24 atoms, 50 k-points, bands at 4 k-points): 16 s on 16 vCPUs (AMD EPYC).", "Our DFT code, r²SCAN DFPT Γ-point phonons, permittivity and Born charges with their ground state (24 atoms, 36 k-points, further k-points of its own for the field's response): 4.0 min on 16 vCPUs (Intel Xeon).", "pydefect, finite-size charge corrections, 36 runs: 2 to 8 s each on 4 vCPUs, summing to 1.8 min.", "Its runs, timed or not, include those on the perfect crystal, and the semilocal search for the defect's structures."]}}